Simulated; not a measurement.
{"formula": "CaZnTi2O6", "space_group": "C2/c", "property": "Seebeck coefficient against doping and temperature", "of": {"carriers": "holes"}, "method": {"name": "Boltzmann equation at a constant relaxation time, on HSE06's bands with spin–orbit coupling, as our own script fitted them to its levels and r²SCAN's", "program": "The DFT code and BoltzTraP2 26.3.1", "known_error": "In our only tests with gaps over 1 eV in r²SCAN, on three oxides and TiCoSb, whose gaps reach 2.2 eV, it fell short of all 14 measured coefficients, typically by a third."}, "notes": ["BoltzTraP2 interpolated the bands from 223 k-points that symmetry leaves distinct, and misses further points near the edges by about 2 meV.", "Each mass is that of one parabolic band with as many holes and the same conductivity or Seebeck coefficient.", "The values without an axis are for grains of all orientations side by side. In so low a symmetry the axes are the conductivity's principal ones, which are found anew at each doping and temperature.", "While one sign of carrier conducts, the coefficient depends on how the relaxation time changes with energy, and not on its length. The second set of values has scattering in proportion to the density of states, which in doped crystals missed measurements by more, nearly always falling short, and sometimes had the wrong sign.", "Doping only moves the Fermi level in the static crystal's bands, which is crude at 10²¹ per cm³. Phonon drag and polarons are left out, and whether the crystal can be so doped or so heated isn't calculated.", "The remaining notes are on the crystal's structure and ground state.", "In a wide-gap oxide of Ti, V, Nb, Ta, Mo or W, the gap in r²SCAN is typically 0 to 15% below the measured edge of absorption, by our tests."], "caution": "Some of these results are doubtful; see the notes after them.", "structure": {"cell": {"a": 9.318, "b": 10.58, "c": 6.095, "beta": 114.59}, "sites": [["Ca", "4e", 0, 0.1013, 0.25], ["Zn", "4e", 0, 0.7995, 0.25], ["Ti", "8f", 0.1505, 0.4185, 0.1846], ["O", "8f", 0.1033, 0.2602, 0.0761], ["O", "8f", 0.1161, 0.4509, 0.4613], ["O", "8f", 0.1348, 0.0752, 0.6763]], "relaxed_in": "r²SCAN", "starting_structure": "a calculated one from the Alexandria database"}, "values": {"net_doping_per_cm3": [1e+18, 1e+19, 1e+20, 1e+21], "seebeck_coefficient_microvolt_per_K": {"300 K": [659, 461, 267, 104], "600 K": [757, 559, 362, 176], "900 K": [812, 613, 416, 224]}, "seebeck_coefficient_with_scattering_by_density_of_states_microvolt_per_K": {"300 K": [596, 398, 205, 41], "600 K": [691, 493, 296, 113], "900 K": [750, 551, 354, 164]}, "seebeck_coefficient_by_axis_microvolt_per_K": {"best conducting": {"300 K": [658, 460, 266, 108], "600 K": [757, 559, 362, 177], "900 K": [808, 610, 412, 219]}, "second": {"300 K": [658, 460, 265, 100], "600 K": [764, 566, 369, 183], "900 K": [828, 629, 432, 242]}, "third": {"300 K": [669, 471, 275, 87], "600 K": [745, 547, 350, 164], "900 K": [811, 612, 415, 226]}}, "conductivity_over_relaxation_time_1e18_per_ohm_m_s": {"300 K": [0.0089, 0.089, 0.86, 6.7], "600 K": [0.0059, 0.059, 0.58, 4.9], "900 K": [0.0043, 0.043, 0.43, 3.9]}, "conductivity_over_relaxation_time_by_axis_1e18_per_ohm_m_s": {"best conducting": {"300 K": [0.019, 0.19, 1.9, 15], "600 K": [0.013, 0.13, 1.3, 11], "900 K": [0.0094, 0.094, 0.93, 8.5]}, "second": {"300 K": [0.0037, 0.037, 0.36, 2.9], "600 K": [0.0025, 0.025, 0.25, 2.1], "900 K": [0.002, 0.02, 0.19, 1.8]}, "third": {"300 K": [0.0036, 0.036, 0.36, 2.7], "600 K": [0.0023, 0.023, 0.22, 1.8], "900 K": [0.0016, 0.016, 0.16, 1.4]}}, "fermi_level_below_the_valence_band_top_eV": {"300 K": [-0.14, -0.08, -0.01, 0.07], "600 K": [-0.34, -0.22, -0.1, 0.03], "900 K": [-0.57, -0.39, -0.21, -0.02]}, "conductivity_mass_in_electron_masses": {"300 K": [3.2, 3.2, 3.3, 4.2], "600 K": [4.8, 4.8, 4.9, 5.7], "900 K": [6.5, 6.5, 6.6, 7.3]}, "seebeck_mass_in_electron_masses": {"300 K": [3.6, 3.6, 3.6, 3.8], "600 K": [3.8, 3.8, 3.9, 3.9], "900 K": [3.9, 3.9, 3.9, 3.9]}, "highest_power_factor_over_relaxation_time_1e10_W_per_m_K2_s": {"300 K": 8.2, "600 K": 15, "900 K": 19}, "doping_at_that_power_factor_per_cm3": {"300 K": 4e+20, "600 K": 1e+21, "900 K": 1e+21}, "seebeck_coefficient_at_that_power_factor_microvolt_per_K": {"300 K": 156, "600 K": 176, "900 K": 224}, "gap_of_these_bands_eV": 5.14}, "ground_state": {"method": "r²SCAN", "program": "dft", "energy_above_hull_meV_per_atom": 58, "magnetic_order": "none"}, "notes_on_the_results": {"notes": ["The bands are r²SCAN's, corrected by a fit to HSE06's own levels at 38 k-points. Near the edges the fit misses a point that is left out of it by about 4 meV, on average.", "The bands have a gap of 5.14 eV, against a gap of 3.87 eV in r²SCAN with spin–orbit coupling.", "Within 0.3 eV of their top, the valence bands have maxima at the zone-boundary point k = (0, 1, 0) (one valley), at a point near k = (0.28, 0.05, −0.17) (2 valleys, 0.22 eV lower), at Γ (one valley, 0.25 eV lower) and at a point near k = (0.17, 0, 0.39) (2 valleys, 0.26 eV lower). Here k is in the reciprocal axes of the conventional cell. Valleys with a barrier of under 15 meV between them count as one.", "The highest power factor is sought among the dopings of 10¹⁷ to 10²¹ per cm³ that give the coefficient the carriers' own sign, and leave the Fermi level within 0.5 eV of the gap. At 600 and 900 K it is still rising at one of those limits."]}, "run_times": {"this_property": ["r²SCAN+SOC single point with band energies, 6 runs (20 atoms, 36 k-points): from 11 s (bands at 8 k-points) to 74 s (bands at 66 k-points) on 16 vCPUs, summing to 3.8 min.", "Gaussian-process model of a hybrid's correction to the bands, 3 runs: 2 to 3 s each on 4 vCPUs (Intel Xeon), summing to 7 s.", "HSE06+SOC single point with band energies, 3 runs (20 atoms, 18 k-points, light settings): from 44 s (bands at 9 k-points) to 2.4 min (bands at 12 k-points) on 32 vCPUs, summing to 5.3 min.", "BoltzTraP2, band interpolation and Boltzmann transport (20 atoms, 22 bands, 223 irreducible k-points): 6 s on 4 vCPUs (Intel Xeon).", "BoltzTraP2, band interpolation and search for valleys (20 atoms, 22 bands, 223 irreducible k-points): 2 s on 4 vCPUs (Intel Xeon).", "Together these used 3.9 vCPU-hours."]}}